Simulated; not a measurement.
{"title": "Cd dissolved in ZrSi₂", "series": ["Cd in silicides, between the sites", "Cd in silicides, on a metal's site", "Cd in silicides, on a non-metal's site", "Guests in ZrSi₂, between the sites", "Guests in ZrSi₂, on the Si site", "Guests in ZrSi₂, on the Zr site"], "method": "Plane-wave PAW DFT in our DFT code, in a neutral periodic cell of the ideal crystal, of fixed size, at 0 K, with no zero-point energy or spin–orbit coupling. The learned potential PET-MAD-S 1.6 proposed starting structures, and gives none of the values. r²SCAN relaxed them with quicker settings: a 2×2×2 k-mesh, a smearing of 0.2 eV, coarser grids, larger cores for a host's late metals, and plane waves that fade out around 390 eV. r²SCAN's energies are single points at those structures, on a 5×5×5 mesh (interpolated from a coarser one) with that cutoff at 390 eV and a search for lower electronic and magnetic states, and are extrapolated from a smearing of 0.1 eV to none. PBEsol, RPBE and optB86b-vdW gave single points on the coarse mesh, with spin only where r²SCAN has moments and with those structures stretched to each one's own lattice, and take r²SCAN's correction for the mesh.", "definitions": "A solution energy is that of putting one guest atom in the crystal, and is positive where that costs energy. The guest comes from hexagonal close-packed Cd. A removed host atom goes to a reservoir at either of two limits. Each is where the host meets that pure element (hexagonal close-packed Zr; diamond-cubic Si) or, if that comes first, where the other element's vacancies cost nothing. Each method has its own limits, which are named as in r²SCAN. These are outer bounds, which ignore antisites, the host's other compounds and any that the guest would form. A relaxation volume is by how much the defect would swell the crystal at a fixed shape (which the bulk modulus also assumes), from the cell's pressure. The strain energy is roughly what that swelling would take off the solution energy, and hasn't been taken off. A route's highest saddle includes the making of any vacancy, and so is its activation energy in equilibrium, along its easiest direction. Routes and sites that aren't listed aren't compared, and may be lower.", "known_errors": "These solution energies haven't been checked against measurements. Interstitials' barriers in compounds haven't been checked against measurements. In compounds, activation energies were on average 51% off the measured ones, and 9 of 10 were too high. That misses our mark for the values. In tests, a final mesh 1.6 times as dense moved 9 solution energies by 0.03 eV on average (0.9% of their size, and 0.06 eV at most). Cells of twice the size moved 15 solution energies by 0.05 eV on average (1.4% of their size, and 0.19 eV at most). VASP in our DFT code's place moved 9 solution energies by 0.01 eV on average (0.3% of their size, and 0.03 eV at most).", "host": {"name": "ZrSi₂", "structure": "ZrSi₂ type (C49)", "space_group": "Cmcm (63)", "r²SCAN lattice constants, Å": [3.688, 14.868, 3.666], "r²SCAN bulk modulus, GPa": 133, "supercell": "120 sites, at least 13.93 Å from their images", "formation energy, eV per atom": {"r²SCAN": -0.66, "PBEsol": -0.76, "RPBE": -0.63, "optB86b-vdW": -0.67}, "r²SCAN mean Bader charges, e": {"Zr": 1.44, "Si": -0.72}, "r²SCAN chemical potentials, in eV from the pure elements'": {"Zr-rich (where Si vacancies cost nothing)": {"Zr": -0.4, "Si": -0.79}, "Si-rich": {"Zr": -1.99, "Si": 0.0}}}, "sites": {"on the Zr site": {"solution energy, eV": {"against pure Zr": {"r²SCAN": 4.76, "PBEsol": 4.76, "RPBE": 4.54, "optB86b-vdW": 4.63}, "Zr-rich (where Si vacancies cost nothing)": {"r²SCAN": 4.35, "PBEsol": 4.76, "RPBE": 4.31, "optB86b-vdW": 4.63}, "Si-rich": {"r²SCAN": 2.77, "PBEsol": 2.48, "RPBE": 2.65, "optB86b-vdW": 2.62}}, "agreement": "r²SCAN, PBEsol, RPBE and optB86b-vdW put its value against pure Zr from 4.54 to 4.76 eV, a spread of 5% of r²SCAN's value.", "in r²SCAN": {"guest's nearest atoms' distances, Å": {"Si": [2.71, 2.72, 2.72, 2.73, 2.83, 2.83, 2.84, 2.85, 3.26, 3.26]}, "guest's Bader charge, e": 0.46, "guest's Bader volume, Å³": 16.1, "guest's moment, μB": 0.0, "relaxation volume, Å³": 6.6, "those distances in the perfect crystal, Å": {"Si": [2.72, 2.72, 2.72, 2.72, 2.82, 2.82, 2.82, 2.82, 2.98, 2.98]}, "guest's distance from the site, Å": 0.32, "largest move of a host atom, Å": 0.13, "strain energy of the fixed cell, eV": 0.01, "atoms around the guest (x y z from it, Å)": "Si 0.00 -1.93 1.91; Si -1.94 -1.92 -0.02; Si 1.94 -1.92 -0.02; Si 0.00 -1.92 -1.93; Si -1.83 1.17 1.81; Si 1.83 1.17 1.81; Si -1.83 1.17 -1.84; Si 1.83 1.17 -1.84; Si -1.84 2.69 -0.02; Si 1.84 2.69 -0.02"}}, "on the Si site": {"solution energy, eV": {"against pure Si": {"r²SCAN": 0.72, "PBEsol": 0.85, "RPBE": 0.86, "optB86b-vdW": 0.77}, "Zr-rich (where Si vacancies cost nothing)": {"r²SCAN": -0.08, "PBEsol": -0.29, "RPBE": 0.03, "optB86b-vdW": -0.23}, "Si-rich": {"r²SCAN": 0.72, "PBEsol": 0.85, "RPBE": 0.86, "optB86b-vdW": 0.77}}, "agreement": "r²SCAN, PBEsol, RPBE and optB86b-vdW put its value against pure Si from 0.72 to 0.86 eV, a spread of 19% of r²SCAN's value.", "in r²SCAN": {"guest's nearest atoms' distances, Å": {"Si": [2.67, 2.67, 2.67, 2.67, 3.4, 3.4, 3.41, 3.41], "Zr": [2.92, 2.92, 2.93, 2.93]}, "guest's Bader charge, e": -0.22, "guest's Bader volume, Å³": 18.4, "guest's moment, μB": 0.0, "relaxation volume, Å³": 6.5, "those distances in the perfect crystal, Å": {"Si": [2.6, 2.6, 2.6, 2.6], "Zr": [2.82, 2.82, 2.82, 2.82]}, "guest's distance from the site, Å": 0.0, "largest move of a host atom, Å": 0.1, "strain energy of the fixed cell, eV": 0.01, "atoms around the guest (x y z from it, Å)": "Si -1.90 -0.01 -1.88; Si 1.90 -0.01 -1.88; Si 1.90 -0.01 1.88; Si -1.90 -0.01 1.88; Zr 1.93 2.20 0.00; Zr -1.93 2.20 0.00; Zr 0.00 -2.21 -1.92; Zr 0.00 -2.21 1.92; Si 0.00 2.88 -1.81; Si 0.00 2.88 1.81; Si 1.81 -2.89 0.00; Si -1.81 -2.89 0.00", "each Wyckoff site's energy over the lowest, with the quicker settings, eV": [["4c", 0.55], ["4c", 0.0]]}}, "added, as an interstitial": {"solution energy, eV": {"r²SCAN": 3.81, "PBEsol": 3.73, "RPBE": 3.83, "optB86b-vdW": 3.83}, "agreement": "r²SCAN, PBEsol, RPBE and optB86b-vdW put it from 3.73 to 3.83 eV, a spread of 3% of r²SCAN's value.", "in r²SCAN": {"form": "The guest is on a site of Si, 0.3 Å from its centre. An atom of Si (2.4 Å from the guest) lies off the sites, 2.3 Å from an atom of Si.", "guest's nearest atoms' distances, Å": {"Si": [2.42, 2.57, 2.57, 3.0, 3.0], "Zr": [2.74, 2.97, 2.97, 3.0]}, "guest's Bader charge, e": -0.25, "guest's Bader volume, Å³": 17.8, "guest's moment, μB": 0.0, "relaxation volume, Å³": 21.4, "atoms around the guest (x y z from it, Å)": "Si 0.00 1.04 2.19; Si -1.95 0.07 -1.66; Si 1.95 0.07 -1.66; Zr 0.00 -2.16 -1.68; Zr -1.88 2.29 0.32; Zr 1.88 2.29 0.32; Si -2.12 0.04 2.12; Si 2.12 0.04 2.12; Zr 0.00 -2.02 2.21; Si 1.81 -2.80 0.28; Si -1.81 -2.80 0.28; Si 0.00 3.03 -1.53; Si 0.00 0.09 -3.41", "strain energy of the fixed cell, eV": 0.09}}}, "compared": {"Zr-rich (where Si vacancies cost nothing)": {"lowest of these sites": {"r²SCAN": "Si site", "PBEsol": "Si site", "RPBE": "Si site", "optB86b-vdW": "Si site"}, "each route's highest saddle over the guest on its lowest site, eV": {"as an interstitial": {"r²SCAN": 4.94, "PBEsol": 5.12, "RPBE": 4.82, "optB86b-vdW": 5.11}, "by Si vacancies": {"r²SCAN": 1.42, "PBEsol": 1.31, "RPBE": 1.2, "optB86b-vdW": 1.22}}, "lowest of these routes": {"r²SCAN": "by Si vacancies", "PBEsol": "by Si vacancies", "RPBE": "by Si vacancies", "optB86b-vdW": "by Si vacancies"}}, "Si-rich": {"lowest of these sites": {"r²SCAN": "Si site", "PBEsol": "Si site", "RPBE": "Si site", "optB86b-vdW": "Si site"}, "each route's highest saddle over the guest on its lowest site, eV": {"as an interstitial": {"r²SCAN": 4.15, "PBEsol": 3.98, "RPBE": 3.99, "optB86b-vdW": 4.1}, "by Si vacancies": {"r²SCAN": 2.21, "PBEsol": 2.45, "RPBE": 2.03, "optB86b-vdW": 2.22}}, "lowest of these routes": {"r²SCAN": "by Si vacancies", "PBEsol": "by Si vacancies", "RPBE": "by Si vacancies", "optB86b-vdW": "by Si vacancies"}}}, "run_times": ["r²SCAN relaxation of the perfect supercell, in our DFT code (120 atoms): 83 s on 16 vCPUs (AMD EPYC).", "r²SCAN single points at the full cutoff, on the fine mesh with a search for lower electronic states, and on the coarse mesh, in our DFT code, 11 runs (120 to 121 atoms): 25 to 34 s each on one H100.", "single points in PBEsol, RPBE, optB86b-vdW, in our DFT code, 4 runs (120 to 121 atoms): 9 to 35 s each on one H100.", "relaxations of a reference crystal or molecule in each functional, in our DFT code, 8 runs (2 to 8 atoms): 5 to 55 s each on 8 vCPUs (AMD EPYC, AMD EPYC 9755, Intel Xeon 6975P-C).", "a search for single sites' forms with the learned potential PET-MAD-S 1.6, which only proposes structures, 2 runs (120 atoms): 127 to 237 s each on 4 vCPUs (AMD EPYC).", "r²SCAN relaxations of one site, in our DFT code, 2 runs (120 atoms): 90 to 147 s each on 8 vCPUs (AMD EPYC 9755).", "a search for forms and paths with the learned potential PET-MAD-S 1.6, which only proposes structures (121 atoms): 1,305 s on 8 vCPUs (AMD EPYC).", "a stretch of the search for the lowest path, which is many r²SCAN relaxations and elastic bands, in our DFT code (121 atoms): 216 s on one H100."]}